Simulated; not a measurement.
{"material": "ScCu on H-terminated diamond(110)", "family": "contacts to diamond", "design": {"semiconductor": "diamond", "face": "(110)", "contact": "ScCu", "termination": "H"}, "name": "ScCu on H-terminated diamond(110)", "semiconductor": "diamond", "semiconductor_face": "(110)", "contact": "ScCu", "contact_structure": "relaxed from COD 1523972", "contact_space_group": "Pm-3m", "spin": "none, so any magnetic order is left out", "terminating_element": "H", "segregated_element": null, "method": "Periodic cells of alternating semiconductor and contact, each with two interfaces and its own orientation of the contact, which takes the strain. The learned potential PET-MAD chose each cell's endings and arrangement. Our DFT code then relaxed all but the semiconductor's middle in r²SCAN (PAW, 480 eV). A barrier joins r²SCAN's Fermi level to the bulk's HSE06 band edges through the electrostatic potential in that middle, with spin–orbit coupling in the valence edge. It and the interface energy are means of the cell's two interfaces. The interface energy is against the bulk semiconductor and the strained contact, whose strain energy is the learned potential's, at the chemical potentials given, which are in the middle of any range that is left free, and against the pure element for any added atoms. That with no reservoir has each cell at the potentials that favour it least, of those that the two crystals allow. A relaxation has settled once its forces are under 0.12 eV/Å and the next step promises under 0.03 eV, or once they are under 0.35 eV/Å and two steps have gained under 0.03 eV.", "check_against_measurements": {"summary": "This method failed its comparison with measurements on such contacts. Against published hole barriers of 38 contacts on bare or terminated diamond, it was 0.62 eV off (root mean square), and 0.31 eV too high on average. The difference between two contacts or terminations was 0.66 eV off, which ties with the 0.67 eV of predicting none. Compounds and interface energies are unchecked. That comparison came before terminated faces were made to keep their order, and a rerun of most of those cases was no better. The calculated gap is 5.30 eV, against a measured 5.47 (as quoted by Baumann and Nemanich, Journal of Applied Physics 83, 2072, 1998). So these values are this method's, and aren't known to be a real contact's.", "properties": {}}, "notes": ["every interface is clean and at 0 K; the search lets the outer 3 to 4 Å of each crystal mix, which for a reactive metal can take up most or all of the contact, as that may be only 11 Å thick", "the search is short and can miss the lowest arrangement, and the barriers have no image lowering or band bending", "the k-mesh is shifted to leave out the zone's centre, so states at a band's very edge aren't sampled; a negative barrier means that the Fermi level lies in the band, and its size is rough", "VASP supplied the band edges' small steps from the k-mesh to the true extrema, and the spin–orbit shift", "each face has one terminating atom for each of its outer atoms, and the search favoured arrangements that keep that layer on it under the contact"], "caution": "Some of these results are doubtful; see the notes after them.", "electron_barrier_eV": 4.54, "hole_barrier_eV": 0.76, "hse06_band_gap_eV": 5.3, "interface_energy_J_per_m2": 0.46, "interface_energy_with_no_reservoir_J_per_m2": 0.53, "values_are": "means over the cells", "cells_without_a_result": 0, "barrier_standard_error_eV": 0.24, "barrier_standard_error_is": "from these cells' scatter", "chemical_potentials_against_the_elements_eV": {"C": 0.0, "Sc": -0.29, "Cu": -0.29}, "cells": [{"contact_face": "(100)", "contact_strains_percent": [4.4, -1.6], "area_angstrom2": 53.8, "formula": "C168H24Cu20Sc23", "electron_barrier_eV": 4.3, "hole_barrier_eV": 1.0, "interface_energy_J_per_m2": 0.64, "k_mesh": [4, 4, 1], "largest_force_eV_per_angstrom": 0.215, "relaxation_settled": true, "thickest_mixed_layer_angstrom": 0.0, "contact_atoms": 43, "contact_atoms_over_3.6_angstrom_from_the_semiconductors": 43, "structure_from_the_learned_potential": {"lattice_angstrom": [[0.0, 7.121, 0.0], [-7.553, 0.0, 0.0], [-0.124, -0.8, 37.107]], "species": ["Sc", "Sc", "Sc", "Sc", "Sc", "Cu", "Cu", "Cu", "Cu", "Cu", "Sc", "Sc", "Sc", "Sc", "H", "H", "H", "H", "H", "H", "H", "H", "H", "H", "H", "H", "C", "C", "C", "C", "C", "C", "C", "C", "C", "C", "C", "C", "C", "C", "C", "C", "C", "C", "C", "C", "C", "C", "C", "C", "C", "C", "C", "C", "C", "C", "C", "C", "C", "C", "C", "C", "C", "C", "C", "C", "C", "C", "C", "C", "C", "C", "C", "C", "C", "C", "C", "C", "C", "C", "C", "C", "C", "C", "C", "C", "C", "C", "C", "C", "C", "C", "C", "C", "C", "C", "C", "C", "C", "C", "C", "C", "C", "C", "C", "C", "C", "C", "C", "C", "C", "C", "C", "C", "C", "C", "C", "C", "C", "C", "C", "C", "C", "C", "C", "C", "C", "C", "C", "C", "C", "C", "C", "C", "C", "C", "C", "C", "C", "C", "C", "C", "C", "C", "C", "C", "C", "C", "C", "C", "C", "C", "C", "C", "C", "C", "C", "C", "C", "C", "C", "C", "C", "C", "C", "C", "C", "C", "C", "C", "C", "C", "C", "C", "C", "C", "C", "C", "C", "C", "C", "C", "C", "C", "C", "C", "C", "C", "C", "C", "C", "C", "C", "C", "H", "H", "H", "H", "H", "H", "H", "H", "H", "H", "H", "H", "Sc", "Sc", "Sc", "Sc", "Cu", "Cu", "Cu", "Cu", "Cu", "Sc", "Sc", "Sc", "Sc", "Sc", "Cu", "Cu", "Cu", "Cu", "Cu", "Sc", "Sc", "Sc", "Sc", "Sc", "Cu", "Cu", "Cu", "Cu", "Cu"], "cartesian_positions_angstrom": [[-0.214, 1.591, -16.632], [-3.416, 7.072, -16.627], [-6.459, 5.758, -16.631], [-4.724, 2.909, -16.631], [-1.815, 4.333, -15.888], [-1.044, 6.849, -15.072], [-2.604, 1.824, -15.068], [-6.606, 3.498, -14.936], [-4.589, 5.168, -14.927], [-5.592, 0.771, -14.772], [-0.482, 1.904, -13.506], [-6.87, 5.674, -13.508], [-4.339, 2.989, -13.504], [-3.161, 6.77, -13.495], [-2.518, 3.244, -10.333], [-7.554, 6.813, -10.329], [-6.293, 4.759, -10.324], [-3.768, 4.767, -10.327], [-6.295, 1.201, -10.331], [-1.258, 1.203, -10.327], [-1.256, 4.762, -10.33], [-2.517, 6.816, -10.323], [-3.775, 1.206, -10.327], [-0.005, 3.255, -10.33], [-5.029, 3.247, -10.324], [-5.048, 6.817, -10.324], [-2.517, 2.651, -9.412], [-6.3, 1.796, -9.41], [-6.299, 5.36, -9.406], [-7.558, 6.212, -9.412], [-3.779, 5.361, -9.407], [-1.257, 1.8, -9.407], [-0.003, 2.654, -9.412], [-1.262, 5.355, -9.41], [-5.041, 6.215, -9.408], [-2.518, 6.21, -9.408], [-5.036, 2.646, -9.407], [-3.775, 1.797, -9.404], [-6.297, 0.883, -8.18], [-7.556, 0.0, -8.181], [-5.038, 7.123, -8.176], [-6.294, 4.442, -8.179], [-3.779, 0.88, -8.177], [-1.262, 0.882, -8.184], [-2.52, 0.0, -8.181], [-7.554, 3.561, -8.177], [-3.779, 4.444, -8.184], [-5.036, 3.56, -8.18], [-2.518, 3.561, -8.181], [-1.259, 4.443, -8.179], [-3.783, 1.776, -6.922], [-0.001, 6.23, -6.919], [-1.262, 1.775, -6.924], [-1.259, 5.336, -6.922], [-6.3, 1.776, -6.921], [-5.037, 6.23, -6.918], [-2.523, 2.667, -6.921], [-2.516, 6.231, -6.919], [-0.005, 2.669, -6.918], [-5.041, 2.668, -6.922], [-6.296, 5.338, -6.922], [-3.776, 5.338, -6.924], [-1.258, 4.451, -5.662], [-3.776, 0.89, -5.663], [0.002, 7.119, -5.661], [-7.55, 3.561, -5.664], [-5.032, 7.118, -5.661], [-2.516, 3.56, -5.666], [-2.516, 7.121, -5.661], [-1.256, 0.888, -5.664], [-6.292, 4.453, -5.664], [-6.291, 0.888, -5.663], [-3.775, 4.451, -5.665], [-5.034, 3.56, -5.666], [-1.259, 5.34, -4.404], [-5.035, 6.23, -4.403], [-3.773, 1.782, -4.405], [-0.0, 6.232, -4.403], [-1.257, 1.779, -4.408], [-3.776, 5.337, -4.407], [-6.295, 5.339, -4.404], [-6.292, 1.78, -4.404], [-5.033, 2.673, -4.406], [-7.552, 2.672, -4.404], [-2.518, 6.232, -4.404], [-2.514, 2.673, -4.407], [0.0, 0.0, -3.147], [-1.259, 4.451, -3.147], [0.0, 3.561, -3.147], [-1.259, 0.89, -3.147], [-5.036, 0.0, -3.147], [-6.294, 4.451, -3.147], [-5.036, 3.561, -3.147], [-6.294, 0.89, -3.147], [-2.518, 0.0, -3.147], [-3.777, 4.451, -3.147], [-2.518, 3.561, -3.147], [-3.777, 0.89, -3.147], [-6.294, 1.78, -1.888], [0.0, 6.231, -1.888], [-6.294, 5.341, -1.888], [0.0, 2.67, -1.888], [-3.777, 1.78, -1.888], [-5.036, 6.231, -1.888], [-3.777, 5.341, -1.888], [-5.036, 2.67, -1.888], [-1.259, 1.78, -1.888], [-2.518, 6.231, -1.888], [-1.259, 5.341, -1.888], [-2.518, 2.67, -1.888], [-5.036, 3.561, -0.629], [-6.294, 0.89, -0.629], [-5.036, 0.0, -0.629], [-6.294, 4.451, -0.629], [-2.518, 3.561, -0.629], [-3.777, 0.89, -0.629], [-2.518, 0.0, -0.629], [-3.777, 4.451, -0.629], [0.0, 3.561, -0.629], [-1.259, 0.89, -0.629], [0.0, 0.0, -0.629], [-1.259, 4.451, -0.629], [-3.777, 5.341, 0.629], [-5.036, 2.67, 0.629], [-3.777, 1.78, 0.629], [-5.036, 6.231, 0.629], [-1.259, 5.341, 0.629], [-2.518, 2.67, 0.629], [-1.259, 1.78, 0.629], [-2.518, 6.231, 0.629], [-6.294, 5.341, 0.629], [-7.553, 2.67, 0.629], [-6.294, 1.78, 0.629], [-7.553, 6.231, 0.629], [-2.518, 0.0, 1.888], [-3.777, 4.451, 1.888], [-2.518, 3.561, 1.888], [-3.777, 0.89, 1.888], [0.0, 0.0, 1.888], [-1.259, 4.451, 1.888], [0.0, 3.561, 1.888], [-1.259, 0.89, 1.888], [-5.036, 0.0, 1.888], [-6.294, 4.451, 1.888], [-5.036, 3.561, 1.888], [-6.294, 0.89, 1.888], [-1.259, 1.78, 3.147], [-2.518, 6.231, 3.147], [-1.259, 5.341, 3.147], [-2.518, 2.67, 3.147], [-6.294, 1.78, 3.147], [-7.553, 6.231, 3.147], [-6.294, 5.341, 3.147], [-7.553, 2.67, 3.147], [-3.777, 1.78, 3.147], [-5.036, 6.231, 3.147], [-3.777, 5.341, 3.147], [-5.036, 2.67, 3.147], [-1.258, 4.449, 4.403], [-7.548, -0.001, 4.408], [-3.776, 4.451, 4.403], [-3.773, 0.889, 4.404], [-2.518, 3.56, 4.404], [-5.03, -0.004, 4.407], [-2.515, -0.001, 4.404], [-6.293, 4.455, 4.404], [-1.255, 0.886, 4.4], [-5.035, 3.56, 4.405], [-6.288, 0.888, 4.403], [-7.55, 3.561, 4.404], [-5.032, 6.226, 5.664], [-7.551, 6.226, 5.663], [-3.77, 1.784, 5.658], [-1.258, 5.342, 5.661], [-2.516, 6.226, 5.662], [-3.774, 5.343, 5.658], [-2.512, 2.667, 5.658], [-6.289, 1.783, 5.66], [-1.255, 1.782, 5.656], [-6.292, 5.345, 5.662], [-7.547, 2.664, 5.658], [-5.029, 2.662, 5.659], [-5.03, 0.017, 6.892], [-1.256, 4.428, 6.886], [-2.516, 0.022, 6.884], [-6.287, 0.871, 6.889], [0.006, 0.022, 6.887], [-3.772, 0.873, 6.887], [-7.549, 3.578, 6.886], [-2.512, 3.578, 6.886], [-6.29, 4.43, 6.884], [-3.77, 4.43, 6.885], [-1.257, 0.868, 6.881], [-5.031, 3.579, 6.884], [-1.261, 5.025, 7.804], [-3.772, 5.029, 7.802], [-6.286, 1.469, 7.806], [-2.512, 6.545, 7.802], [-7.55, 2.98, 7.804], [-3.772, 1.468, 7.808], [-7.541, 6.555, 7.811], [-2.513, 2.983, 7.804], [-6.292, 5.032, 7.8], [-5.033, 6.548, 7.814], [-1.256, 1.469, 7.797], [-5.028, 2.981, 7.803], [-6.938, 4.888, 11.072], [-0.571, 1.082, 11.073], [-3.286, 5.995, 11.084], [-4.48, 2.169, 11.089], [-5.723, 7.088, 12.348], [-4.686, 4.357, 12.524], [-6.74, 2.712, 12.526], [-1.143, 6.037, 12.639], [-2.7, 1.041, 12.648], [-1.933, 3.54, 13.508], [-4.852, 2.106, 14.212], [-6.563, 4.963, 14.212], [-3.524, 6.292, 14.209], [-0.341, 0.781, 14.213], [-1.27, 5.553, 15.611], [-7.356, 2.864, 15.781], [-5.711, 7.093, 15.877], [-4.08, 4.214, 15.784], [-2.599, 1.514, 15.611], [-1.94, 3.535, 17.374], [-0.461, 0.623, 17.34], [-6.447, 4.942, 17.338], [-4.985, 2.13, 17.337], [-3.407, 6.451, 17.34], [-1.271, 5.591, 19.082], [-7.305, 2.848, 18.893], [-5.712, 7.093, 18.81], [-4.135, 4.225, 18.888], [-2.609, 1.474, 19.082]]}, "structure_relaxed_in_r2scan": {"lattice_angstrom": [[0.0, 7.121, 0.0], [-7.553, 0.0, 0.0], [-0.096, -0.773, 37.054]], "species": ["Sc", "Sc", "Sc", "Sc", "Sc", "Cu", "Cu", "Cu", "Cu", "Cu", "Sc", "Sc", "Sc", "Sc", "H", "H", "H", "H", "H", "H", "H", "H", "H", "H", "H", "H", "C", "C", "C", "C", "C", "C", "C", "C", "C", "C", "C", "C", "C", "C", "C", "C", "C", "C", "C", "C", "C", "C", "C", "C", "C", "C", "C", "C", "C", "C", "C", "C", "C", "C", "C", "C", "C", "C", "C", "C", "C", "C", "C", "C", "C", "C", "C", "C", "C", "C", "C", "C", "C", "C", "C", "C", "C", "C", "C", "C", "C", "C", "C", "C", "C", "C", "C", "C", "C", "C", "C", "C", "C", "C", "C", "C", "C", "C", "C", "C", "C", "C", "C", "C", "C", "C", "C", "C", "C", "C", "C", "C", "C", "C", "C", "C", "C", "C", "C", "C", "C", "C", "C", "C", "C", "C", "C", "C", "C", "C", "C", "C", "C", "C", "C", "C", "C", "C", "C", "C", "C", "C", "C", "C", "C", "C", "C", "C", "C", "C", "C", "C", "C", "C", "C", "C", "C", "C", "C", "C", "C", "C", "C", "C", "C", "C", "C", "C", "C", "C", "C", "C", "C", "C", "C", "C", "C", "C", "C", "C", "C", "C", "C", "C", "C", "C", "C", "C", "H", "H", "H", "H", "H", "H", "H", "H", "H", "H", "H", "H", "Sc", "Sc", "Sc", "Sc", "Cu", "Cu", "Cu", "Cu", "Cu", "Sc", "Sc", "Sc", "Sc", "Sc", "Cu", "Cu", "Cu", "Cu", "Cu", "Sc", "Sc", "Sc", "Sc", "Sc", "Cu", "Cu", "Cu", "Cu", "Cu"], "cartesian_positions_angstrom": [[-0.272, 1.511, -16.539], [-3.404, 7.132, -16.537], [-6.435, 5.767, -16.561], [-4.794, 2.874, -16.561], [-1.838, 4.323, -15.97], [-1.048, 6.764, -14.912], [-2.628, 1.883, -14.912], [-6.73, 3.524, -14.925], [-4.496, 5.115, -14.925], [-5.618, 0.76, -14.653], [-0.372, 1.779, -13.42], [-6.661, 5.697, -13.416], [-4.574, 2.94, -13.41], [-3.3, 6.868, -13.419], [-2.527, 3.246, -10.339], [-7.537, 6.796, -10.338], [-6.278, 4.755, -10.329], [-3.778, 4.776, -10.343], [-6.277, 1.208, -10.335], [-1.262, 1.206, -10.34], [-1.262, 4.77, -10.338], [-2.512, 6.809, -10.339], [-3.785, 1.213, -10.338], [0.012, 3.246, -10.342], [-5.027, 3.252, -10.328], [-5.046, 6.805, -10.336], [-2.52, 2.653, -9.419], [-6.291, 1.8, -9.414], [-6.288, 5.356, -9.411], [-7.547, 6.208, -9.413], [-3.776, 5.361, -9.418], [-1.257, 1.804, -9.42], [0.003, 2.652, -9.422], [-1.258, 5.358, -9.416], [-5.036, 6.214, -9.414], [-2.516, 6.212, -9.418], [-5.032, 2.65, -9.409], [-3.777, 1.8, -9.413], [-6.291, 0.887, -8.183], [-7.551, 0.003, -8.187], [-5.033, 7.125, -8.184], [-6.289, 4.452, -8.181], [-3.776, 0.884, -8.184], [-1.256, 0.889, -8.188], [-2.514, 0.006, -8.189], [-7.546, 3.566, -8.186], [-3.777, 4.452, -8.187], [-5.034, 3.569, -8.183], [-2.515, 3.567, -8.188], [-1.254, 4.449, -8.185], [-3.774, 1.78, -6.923], [0.002, 6.234, -6.924], [-1.259, 1.783, -6.922], [-1.257, 5.339, -6.924], [-6.294, 1.782, -6.92], [-5.034, 6.234, -6.922], [-2.517, 2.675, -6.923], [-2.515, 6.235, -6.925], [0.001, 2.671, -6.922], [-5.032, 2.67, -6.924], [-6.293, 5.339, -6.918], [-3.774, 5.342, -6.923], [-1.26, 4.452, -5.665], [-3.773, 0.888, -5.666], [0.001, 7.121, -5.664], [-7.555, 3.562, -5.664], [-5.032, 7.123, -5.663], [-2.518, 3.562, -5.663], [-2.515, 7.12, -5.664], [-1.258, 0.89, -5.664], [-6.295, 4.449, -5.661], [-6.292, 0.888, -5.664], [-3.777, 4.45, -5.667], [-5.035, 3.562, -5.665], [-1.26, 5.34, -4.407], [-5.034, 6.233, -4.407], [-3.779, 1.78, -4.408], [-0.0, 6.23, -4.406], [-1.257, 1.784, -4.407], [-3.778, 5.339, -4.407], [-6.292, 5.341, -4.404], [-6.293, 1.781, -4.405], [-5.036, 2.67, -4.407], [-7.551, 2.668, -4.406], [-2.519, 6.23, -4.405], [-2.518, 2.668, -4.406], [0.0, 0.0, -3.147], [-1.259, 4.451, -3.147], [0.0, 3.561, -3.147], [-1.259, 0.89, -3.147], [-5.036, 0.0, -3.147], [-6.294, 4.451, -3.147], [-5.036, 3.561, -3.147], [-6.294, 0.89, -3.147], [-2.518, 0.0, -3.147], [-3.777, 4.451, -3.147], [-2.518, 3.561, -3.147], [-3.777, 0.89, -3.147], [-6.294, 1.78, -1.888], [0.0, 6.231, -1.888], [-6.294, 5.341, -1.888], [0.0, 2.67, -1.888], [-3.777, 1.78, -1.888], [-5.036, 6.231, -1.888], [-3.777, 5.341, -1.888], [-5.036, 2.67, -1.888], [-1.259, 1.78, -1.888], [-2.518, 6.231, -1.888], [-1.259, 5.341, -1.888], [-2.518, 2.67, -1.888], [-5.036, 3.561, -0.629], [-6.294, 0.89, -0.629], [-5.036, 0.0, -0.629], [-6.294, 4.451, -0.629], [-2.518, 3.561, -0.629], [-3.777, 0.89, -0.629], [-2.518, 0.0, -0.629], [-3.777, 4.451, -0.629], [0.0, 3.561, -0.629], [-1.259, 0.89, -0.629], [0.0, 0.0, -0.629], [-1.259, 4.451, -0.629], [-3.777, 5.341, 0.629], [-5.036, 2.67, 0.629], [-3.777, 1.78, 0.629], [-5.036, 6.231, 0.629], [-1.259, 5.341, 0.629], [-2.518, 2.67, 0.629], [-1.259, 1.78, 0.629], [-2.518, 6.231, 0.629], [-6.294, 5.341, 0.629], [-7.553, 2.67, 0.629], [-6.294, 1.78, 0.629], [-7.553, 6.231, 0.629], [-2.518, 0.0, 1.888], [-3.777, 4.451, 1.888], [-2.518, 3.561, 1.888], [-3.777, 0.89, 1.888], [0.0, 0.0, 1.888], [-1.259, 4.451, 1.888], [0.0, 3.561, 1.888], [-1.259, 0.89, 1.888], [-5.036, 0.0, 1.888], [-6.294, 4.451, 1.888], [-5.036, 3.561, 1.888], [-6.294, 0.89, 1.888], [-1.259, 1.78, 3.147], [-2.518, 6.231, 3.147], [-1.259, 5.341, 3.147], [-2.518, 2.67, 3.147], [-6.294, 1.78, 3.147], [-7.553, 6.231, 3.147], [-6.294, 5.341, 3.147], [-7.553, 2.67, 3.147], [-3.777, 1.78, 3.147], [-5.036, 6.231, 3.147], [-3.777, 5.341, 3.147], [-5.036, 2.67, 3.147], [-1.262, 4.451, 4.404], [-7.554, -0.0, 4.407], [-3.779, 4.454, 4.407], [-3.775, 0.89, 4.407], [-2.522, 3.561, 4.405], [-5.036, -0.0, 4.407], [-2.516, -0.0, 4.406], [-6.296, 4.452, 4.406], [-1.258, 0.892, 4.407], [-5.036, 3.56, 4.407], [-6.295, 0.892, 4.407], [-7.555, 3.56, 4.406], [-5.039, 6.226, 5.667], [-7.556, 6.23, 5.671], [-3.781, 1.783, 5.669], [-1.26, 5.343, 5.667], [-2.519, 6.227, 5.668], [-3.778, 5.346, 5.668], [-2.523, 2.668, 5.667], [-6.295, 1.786, 5.668], [-1.263, 1.785, 5.67], [-6.299, 5.344, 5.668], [-7.555, 2.667, 5.666], [-5.037, 2.668, 5.669], [-5.042, 0.02, 6.895], [-1.261, 4.432, 6.896], [-2.52, 0.022, 6.894], [-6.299, 0.874, 6.897], [-0.003, 0.02, 6.9], [-3.78, 0.871, 6.899], [-7.554, 3.581, 6.894], [-2.518, 3.581, 6.895], [-6.295, 4.434, 6.898], [-3.777, 4.432, 6.896], [-1.262, 0.87, 6.897], [-5.037, 3.582, 6.897], [-1.262, 5.025, 7.815], [-3.782, 5.027, 7.815], [-6.297, 1.464, 7.819], [-2.516, 6.55, 7.815], [-7.55, 2.989, 7.814], [-3.777, 1.465, 7.819], [-7.555, 6.548, 7.821], [-2.521, 2.99, 7.815], [-6.288, 5.028, 7.82], [-5.044, 6.56, 7.821], [-1.267, 1.466, 7.816], [-5.04, 2.993, 7.821], [-6.745, 4.923, 11.042], [-0.46, 0.991, 11.049], [-3.402, 6.096, 11.054], [-4.67, 2.171, 11.047], [-5.709, 7.107, 12.295], [-4.589, 4.342, 12.565], [-6.831, 2.751, 12.56], [-1.14, 5.984, 12.538], [-2.722, 1.11, 12.539], [-1.934, 3.548, 13.605], [-4.894, 2.098, 14.193], [-6.528, 4.996, 14.192], [-3.492, 6.364, 14.175], [-0.373, 0.732, 14.174], [-1.267, 5.531, 15.602], [-7.407, 2.87, 15.726], [-5.709, 7.106, 15.899], [-4.024, 4.229, 15.725], [-2.598, 1.564, 15.598], [-1.938, 3.548, 17.361], [-0.45, 0.62, 17.341], [-6.416, 4.938, 17.339], [-5.011, 2.158, 17.34], [-3.417, 6.478, 17.342], [-1.267, 5.56, 19.093], [-7.37, 2.861, 18.955], [-5.709, 7.106, 18.784], [-4.06, 4.239, 18.957], [-2.6, 1.536, 19.096]]}}, {"contact_face": "(110)", "contact_strains_percent": [-4.7, -4.7], "area_angstrom2": 26.9, "formula": "C84H12Cu12Sc12", "electron_barrier_eV": 4.77, "hole_barrier_eV": 0.52, "interface_energy_J_per_m2": 0.28, "k_mesh": [6, 4, 1], "largest_force_eV_per_angstrom": 0.162, "relaxation_settled": true, "thickest_mixed_layer_angstrom": 0.0, "contact_atoms": 24, "contact_atoms_over_3.6_angstrom_from_the_semiconductors": 24, "structure_from_the_learned_potential": {"lattice_angstrom": [[2.518, 3.561, 0.0], [-5.035, 3.561, 0.0], [2.445, -0.013, 36.66]], "species": ["Sc", "Sc", "Cu", "Cu", "Cu", "Cu", "Sc", "Sc", "H", "H", "H", "H", "H", "H", "C", "C", "C", "C", "C", "C", "C", "C", "C", "C", "C", "C", "C", "C", "C", "C", "C", "C", "C", "C", "C", "C", "C", "C", "C", "C", "C", "C", "C", "C", "C", "C", "C", "C", "C", "C", "C", "C", "C", "C", "C", "C", "C", "C", "C", "C", "C", "C", "C", "C", "C", "C", "C", "C", "C", "C", "C", "C", "C", "C", "C", "C", "C", "C", "C", "C", "C", "C", "C", "C", "C", "C", "C", "C", "C", "C", "C", "C", "C", "C", "C", "C", "C", "C", "H", "H", "H", "H", "H", "H", "Sc", "Sc", "Cu", "Cu", "Cu", "Cu", "Sc", "Sc", "Cu", "Cu", "Sc", "Sc", "Cu", "Cu", "Sc", "Sc"], "cartesian_positions_angstrom": [[1.929, 3.13, -14.827], [-0.591, 4.913, -14.827], [-3.108, 4.022, -14.334], [-0.593, 2.243, -14.342], [0.659, 4.017, -12.649], [-1.858, 5.797, -12.638], [-1.858, 3.129, -12.108], [0.659, 1.346, -12.113], [-2.526, 6.552, -9.076], [-1.259, 5.026, -9.076], [-0.006, 2.985, -9.069], [-1.266, 1.466, -9.069], [-3.775, 5.035, -9.064], [-2.527, 2.974, -9.06], [-0.004, 0.02, -8.153], [-1.265, 4.434, -8.155], [1.251, 4.429, -8.15], [-0.009, 3.578, -8.147], [-2.52, 3.575, -8.14], [-3.777, 4.427, -8.147], [-1.264, 5.343, -6.923], [-2.521, 6.228, -6.923], [1.257, 1.781, -6.923], [0.001, 2.666, -6.918], [-1.258, 1.783, -6.922], [-2.52, 2.66, -6.917], [-3.773, 4.448, -5.664], [1.261, 4.448, -5.664], [-1.255, 4.451, -5.662], [0.003, -0.001, -5.664], [-2.513, 3.56, -5.663], [0.002, 3.559, -5.659], [-2.516, 6.231, -4.405], [-2.512, 2.672, -4.405], [0.003, 2.669, -4.403], [-1.255, 5.343, -4.404], [1.261, 1.778, -4.406], [-1.255, 1.778, -4.406], [-2.518, 3.561, -3.147], [-1.259, 4.451, -3.147], [-2.518, 7.121, -3.147], [-3.777, 4.451, -3.147], [0.0, 3.561, -3.147], [-1.259, 0.89, -3.147], [-1.259, 5.341, -1.888], [-2.518, 2.67, -1.888], [-3.777, 5.341, -1.888], [-2.518, 6.231, -1.888], [-1.259, 1.78, -1.888], [0.0, 2.67, -1.888], [-2.518, 3.561, -0.629], [-1.259, 4.451, -0.629], [-2.518, 7.121, -0.629], [-3.777, 4.451, -0.629], [0.0, 3.561, -0.629], [1.259, 4.451, -0.629], [-1.259, 5.341, 0.629], [-2.518, 2.67, 0.629], [-3.777, 5.341, 0.629], [-2.518, 6.231, 0.629], [-1.259, 1.78, 0.629], [0.0, 2.67, 0.629], [-2.518, 3.561, 1.888], [-1.259, 4.451, 1.888], [-2.518, 7.121, 1.888], [-3.777, 4.451, 1.888], [0.0, 3.561, 1.888], [1.259, 4.451, 1.888], [-1.259, 5.341, 3.147], [-2.518, 2.67, 3.147], [-3.777, 5.341, 3.147], [-2.518, 6.231, 3.147], [-1.259, 1.78, 3.147], [0.0, 2.67, 3.147], [-2.517, 3.562, 4.403], [-1.258, 4.453, 4.404], [-3.777, 4.451, 4.404], [-0.003, 0.002, 4.405], [1.254, 4.452, 4.404], [-0.002, 3.559, 4.405], [-1.254, 5.34, 5.666], [-2.514, 2.673, 5.661], [-2.514, 6.23, 5.663], [1.261, 1.778, 5.665], [-1.258, 1.778, 5.664], [0.001, 2.667, 5.66], [-1.254, 4.445, 6.926], [-3.775, 4.445, 6.924], [-2.517, 7.122, 6.925], [1.259, 4.443, 6.921], [-2.515, 3.566, 6.923], [0.003, 3.559, 6.92], [-2.518, 2.646, 8.144], [-1.258, 5.354, 8.158], [-2.515, 6.204, 8.149], [-1.257, 1.798, 8.145], [1.26, 1.796, 8.154], [0.002, 2.649, 8.153], [-2.507, 3.251, 9.062], [-1.27, 1.194, 9.064], [-2.513, 6.791, 9.073], [-1.258, 4.768, 9.084], [-3.776, 4.768, 9.078], [0.008, 3.238, 9.076], [-0.658, 1.341, 12.07], [-3.175, 3.119, 12.078], [-0.654, 4.008, 12.603], [-3.176, 5.791, 12.616], [-1.911, 2.228, 14.292], [-4.433, 4.012, 14.3], [-1.91, 4.899, 14.79], [0.605, 3.12, 14.793], [-0.664, 4.016, 17.413], [-3.181, 5.796, 17.412], [-3.182, 3.126, 16.964], [-0.664, 1.346, 16.967], [-1.926, 2.232, 19.208], [-4.443, 4.011, 19.209], [-1.926, 4.903, 19.659], [0.592, 3.123, 19.659]]}, "structure_relaxed_in_r2scan": {"lattice_angstrom": [[2.518, 3.561, 0.0], [-5.035, 3.561, 0.0], [2.448, -0.006, 36.563]], "species": ["Sc", "Sc", "Cu", "Cu", "Cu", "Cu", "Sc", "Sc", "H", "H", "H", "H", "H", "H", "C", "C", "C", "C", "C", "C", "C", "C", "C", "C", "C", "C", "C", "C", "C", "C", "C", "C", "C", "C", "C", "C", "C", "C", "C", "C", "C", "C", "C", "C", "C", "C", "C", "C", "C", "C", "C", "C", "C", "C", "C", "C", "C", "C", "C", "C", "C", "C", "C", "C", "C", "C", "C", "C", "C", "C", "C", "C", "C", "C", "C", "C", "C", "C", "C", "C", "C", "C", "C", "C", "C", "C", "C", "C", "C", "C", "C", "C", "C", "C", "C", "C", "C", "C", "H", "H", "H", "H", "H", "H", "Sc", "Sc", "Cu", "Cu", "Cu", "Cu", "Sc", "Sc", "Cu", "Cu", "Sc", "Sc", "Cu", "Cu", "Sc", "Sc"], "cartesian_positions_angstrom": [[1.92, 3.131, -14.778], [-0.598, 4.911, -14.78], [-3.115, 4.021, -14.273], [-0.598, 2.241, -14.273], [0.66, 4.021, -12.591], [-1.856, 5.801, -12.59], [-1.857, 3.132, -12.082], [0.66, 1.349, -12.084], [-2.522, 6.551, -9.08], [-1.256, 5.024, -9.077], [0.01, 2.996, -9.08], [-1.268, 1.452, -9.08], [-3.77, 5.03, -9.078], [-2.524, 2.981, -9.077], [-0.004, 0.017, -8.156], [-1.256, 4.433, -8.156], [1.257, 4.431, -8.152], [0.001, 3.58, -8.153], [-2.516, 3.581, -8.157], [-3.778, 4.43, -8.157], [-1.26, 5.345, -6.925], [-2.518, 6.227, -6.925], [1.26, 1.781, -6.927], [0.001, 2.667, -6.924], [-1.26, 1.783, -6.924], [-2.519, 2.669, -6.926], [-3.779, 4.452, -5.664], [1.258, 4.451, -5.662], [-1.257, 4.453, -5.665], [-0.003, -0.004, -5.665], [-2.515, 3.559, -5.663], [-0.0, 3.559, -5.661], [-2.518, 6.231, -4.403], [-2.518, 2.67, -4.404], [-0.002, 2.672, -4.403], [-1.259, 5.34, -4.403], [1.258, 1.78, -4.404], [-1.258, 1.778, -4.403], [-2.518, 3.561, -3.147], [-1.259, 4.451, -3.147], [-2.518, 7.121, -3.147], [-3.777, 4.451, -3.147], [0.0, 3.561, -3.147], [-1.259, 0.89, -3.147], [-1.259, 5.341, -1.888], [-2.518, 2.67, -1.888], [-3.777, 5.341, -1.888], [-2.518, 6.231, -1.888], [-1.259, 1.78, -1.888], [0.0, 2.67, -1.888], [-2.518, 3.561, -0.629], [-1.259, 4.451, -0.629], [-2.518, 7.121, -0.629], [-3.777, 4.451, -0.629], [0.0, 3.561, -0.629], [1.259, 4.451, -0.629], [-1.259, 5.341, 0.629], [-2.518, 2.67, 0.629], [-3.777, 5.341, 0.629], [-2.518, 6.231, 0.629], [-1.259, 1.78, 0.629], [0.0, 2.67, 0.629], [-2.518, 3.561, 1.888], [-1.259, 4.451, 1.888], [-2.518, 7.121, 1.888], [-3.777, 4.451, 1.888], [0.0, 3.561, 1.888], [1.259, 4.451, 1.888], [-1.259, 5.341, 3.147], [-2.518, 2.67, 3.147], [-3.777, 5.341, 3.147], [-2.518, 6.231, 3.147], [-1.259, 1.78, 3.147], [0.0, 2.67, 3.147], [-2.515, 3.562, 4.404], [-1.257, 4.454, 4.406], [-3.776, 4.453, 4.406], [0.001, 0.001, 4.404], [1.26, 4.451, 4.406], [0.0, 3.561, 4.405], [-1.258, 5.343, 5.665], [-2.517, 2.674, 5.666], [-2.516, 6.233, 5.663], [1.26, 1.782, 5.665], [-1.258, 1.781, 5.665], [0.001, 2.672, 5.666], [-1.256, 4.451, 6.926], [-3.775, 4.451, 6.927], [-2.516, 7.125, 6.927], [1.26, 4.449, 6.928], [-2.514, 3.566, 6.928], [0.0, 3.565, 6.926], [-2.515, 2.657, 8.157], [-1.256, 5.36, 8.158], [-2.516, 6.212, 8.156], [-1.257, 1.805, 8.156], [1.259, 1.806, 8.156], [0.0, 2.657, 8.158], [-2.507, 3.256, 9.078], [-1.269, 1.21, 9.078], [-2.522, 6.798, 9.08], [-1.251, 4.772, 9.08], [-3.768, 4.786, 9.083], [0.002, 3.243, 9.08], [-0.665, 1.343, 12.104], [-3.183, 3.122, 12.102], [-0.665, 4.013, 12.606], [-3.183, 5.793, 12.608], [-1.924, 2.232, 14.291], [-4.442, 4.013, 14.291], [-1.924, 4.903, 14.796], [0.594, 3.123, 14.798], [-0.668, 4.015, 17.378], [-3.184, 5.794, 17.378], [-3.185, 3.124, 16.976], [-0.667, 1.344, 16.978], [-1.927, 2.235, 19.205], [-4.443, 4.014, 19.205], [-1.926, 4.904, 19.607], [0.592, 3.124, 19.605]]}}], "notes_on_the_results": {"notes": ["at hole barriers under 0.59 eV the Fermi level is inside r²SCAN's own valence band, whose holes may hold the barrier up", "the search could add or remove atoms at the chemical potentials given, as if from a reservoir, and the interface energy includes what that gained; had the two crystals been their only source, with pure elements left over, the same cells would give 0.53 J/m², or less if those elements reacted in turn"]}, "run_times": ["structure search with the learned potential PET-MAD, 2 runs (120 to 235 atoms): 601 to 1,415 s each on 16 vCPUs (AMD EPYC, Intel Xeon).", "r²SCAN relaxation in our DFT code, 2 runs (120 to 235 atoms): 240 to 291 s each on 16 vCPUs (Intel Xeon).", "r²SCAN single point in our DFT code, 2 runs (120 to 235 atoms): 163 to 1,074 s each on 16 vCPUs (Intel Xeon)."]}